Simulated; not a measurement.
{"formula": "IrSbS", "space_group": "Pbca", "property": "point defect", "of": {"defect": "Cl on S's site"}, "method": {"name": "DD-RSH-CAM supercell at one k-point, with the atoms held where r²SCAN left them after a search in PBEsol, and corrected for its size", "program": "VASP 6.6.1, with our DFT code for the band gap and the permittivities, and pydefect 0.10.1 for the correction", "known_error": "Seventeen donors' levels were 0.19 eV from measured ones on average, but the six deeper than 0.1 eV were 0.4 off and the worst 1.7."}, "notes": ["Charges from +1 to −1 were calculated, in a supercell of 96 atoms whose images lie 12.3 Å apart. There, at one mean-value k-point, away from Γ, VASP relaxed ten defect structures with PBEsol, and then, with r²SCAN, the best at each charge that the defect held. A relaxation stops, often at its first step in the second functional, once it is predicted to gain under 4 meV more in the first or 8 meV in the second, and that gain is counted. One that runs out of steps may have up to 50 meV left. The size correction (after Kumagai and Oba) uses a static permittivity of 17.3 to 19.3 by axis.", "VASP then ran DD-RSH-CAM on three of the defect's structures and on the perfect cell, with the atoms held. Those are the states that were stable in r²SCAN or might become so, and the hybrid hasn't tested any other charge. The valence-band top is the perfect cell's highest level, moved by r²SCAN's step from its k-point to the true top, and the gap of 1.9 eV is DD-RSH-CAM's by our DFT code. These values leave out spin–orbit coupling, which hardly changes the ground state's gap. DD-RSH-CAM's share of exact exchange falls from 100% at short range to 7% at long range, which is the inverse of the crystal's electronic permittivity, and is half way between at 0.3 Å. Where a band edge is made of d levels whose shell isn't full, DD-RSH-CAM's gap can be far too wide: by 1 to 3 eV in the monoxides from MnO to NiO (Liu et al., 2020, J. Phys.: Condens. Matter 32, 015502). In our tests it is 0.7 eV too wide in TiO₂, whose shell is empty, and in LiCoO₂, whose cobalt has no moment, it is 6.5 eV where HSE06 gives 4.2.", "Only the nearest neighbours are listed, so longer bonds may be left out.", "The remaining notes are on the crystal's structure and ground state.", "The gap in r²SCAN is typically 20 to 30% too narrow, by our tests."], "caution": "Some of these results are doubtful; see the notes after them.", "values": {"host_band_gap_eV": 1.94, "further_charges_may_be_stable": true}, "structure": {"cell": {"a": 6.074, "b": 6.159, "c": 12.189}, "sites": [["Ir", "8c", 0.0102, 0.1755, 0.1202], ["Sb", "8c", 0.118, 0.061, 0.3203], ["S", "8c", 0.1226, 0.6905, 0.5675]], "relaxed_in": "r²SCAN", "starting_structure": "a guess, made by putting other elements into another crystal's structure, and relaxing or resizing it with learned potentials"}, "ground_state": {"method": "r²SCAN", "program": "our DFT code", "energy_above_hull_meV_per_atom": 0, "magnetic_order": "none"}, "notes_on_the_results": {"notes": ["A carrier is widely spread in the hybrid. In so small a cell its exchange with itself and the size correction then make its level too deep, so that isn't settled.", "A charge of −1 isn't counted, since its last carriers are probably the band's own, which only so small a cell holds near the defect.", "As the Fermi level rises through the gap, the defect's charge seems to go from +1 to 0, then −1. (+1/0) isn't settled, and came out 1.51 eV above the valence-band top and 0.43 eV below the conduction-band bottom. (0/−1) isn't settled, and came out 1.73 eV above the valence-band top and 0.21 eV below the conduction-band bottom.", "Counting from the valence-band top, the study from r²SCAN's energies, in HSE06's gap of 2.1 eV, has (+1/0) at 1.92 eV. That puts (+1/0) 0.16 eV below HSE06's conduction-band bottom.", "At a charge of +1, it has 3 Ir at 2.52 Å and 1 Sb at 2.65 Å, where S had 3 Ir at 2.43 to 2.46 Å and 1 Sb at 2.52 Å. At a charge of 0, with one unpaired electron and 42% of the atoms' spin on two Ir, it has 3 Ir at 2.50 to 2.63 Å and 1 Sb at 2.62 Å, where S had 3 Ir at 2.43 to 2.46 Å and 1 Sb at 2.52 Å. At a charge of −1, it has 3 Ir at 2.50 to 2.70 Å and 1 Sb at 2.60 Å, where S had 3 Ir at 2.43 to 2.46 Å and 1 Sb at 2.52 Å.", "At a charge of 0 and −1 a carrier has a wide orbital, which in so small a cell gains up to 0.10 eV too much by exchange with itself, so it may be bound that much less.", "This method has missed carriers that trap themselves on low-spin Co in its oxides, so it may miss one on Ir here, and a level near a band edge may in truth be deeper. At a charge of −1 the extra electrons spread widely from each of the search's usual starting structures that settled in PBEsol, whose conduction band lies too low. So four distorted starting structures were relaxed again at a k-point where that band lies 0.15 eV higher. None gave a settled structure with those electrons localised in the gap. A DX centre isn't ruled out.", "Another form of this crystal is 4 meV per atom lower, so this one may be unstable to a distortion that this supercell can't hold."]}, "run_times": {"this_property": ["Our DFT code, r²SCAN DFPT permittivity and Born charges with their ground state (24 atoms, 48 k-points, further k-points of its own for the field's response): 36 s on 16 vCPUs (AMD EPYC).", "Our DFT code, RPA@r²SCAN dielectric matrix at one q-point with its ground state (24 atoms, 2 k-points, 1,902 empty bands, 150 eV screening cutoff): 2.4 min on 16 vCPUs (Intel Xeon).", "Our DFT code, DD-RSH-CAM single point (24 atoms, 75 k-points): 5.4 min on 32 vCPUs (Intel Xeon).", "Our DFT code, DD-RSH-CAM's screened stand-in single point with band energies (24 atoms, 75 k-points, bands at 6 k-points): 13 min on 32 vCPUs (Intel Xeon).", "Our DFT code, r²SCAN single point (24 atoms, 24 k-points): 16 s on 4 vCPUs (AMD EPYC).", "Our DFT code, HSE06 single point with band energies (24 atoms, 75 k-points, bands at 6 k-points): 7.0 min on 32 vCPUs (AMD EPYC).", "Our DFT code, r²SCAN single point with band energies (24 atoms, 75 k-points, bands at 4 k-points): 9 s on 16 vCPUs (AMD EPYC).", "Our DFT code, r²SCAN DFPT Γ-point phonons, permittivity and Born charges with their ground state (24 atoms, 48 k-points, further k-points of its own for the field's response): 2.7 min on 16 vCPUs (AMD EPYC).", "pydefect, finite-size charge corrections, 12 runs: 2 to 3 s each on 4 vCPUs, summing to 26 s.", "Its runs, timed or not, include those on the perfect crystal, and the semilocal search for the defect's structures."]}}